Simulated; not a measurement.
{"formula": "La2Ag4Zn5", "space_group": "Fmmm", "property": "relaxed structure and formation energy", "method": {"name": "r²SCAN", "program": "dft", "known_error": "On alloys and other crystals with few anions or none in our tests, it missed measured formation enthalpies by 0.05 eV per atom and volumes by 1.5% on average. Its competing phases and elements may have used any of our builds. Put on one zero, their energies agreed within 0.13 meV per atom in nine of ten, but about one magnetic run in fifty ended in another state."}, "notes": ["A learned potential took the relaxation's first steps, and DFT finished it. No distortion of lower symmetry was looked for, except any that an order of spins or orbitals brings, so the crystal may be unstable against one.", "The hull is built from a list of measured and predicted phases of these elements, in the same method. Most of those were relaxed by a learned potential and then loosely by DFT, which in a few left the potential's cell as it was.", "In our tests the cohesive energies of 22 transition metals missed by 0.4 eV per atom on average, and a compound carries its elements' errors in proportion.", "The states at the Fermi level are averaged over about 0.1 eV.", "A label such as Zn1 counts that element's sites, in the structure's order.", "The formation energy is relative to double hcp La, fcc Ag and hcp Zn.", "Our list of phases has no other structure of this formula, so none was compared."], "values": {"formation_energy_eV_per_atom": -0.263, "energy_above_hull_meV_per_atom": 37, "cohesive_energy_eV_per_atom": 2.69, "band_gap_eV": 0.0, "states_at_fermi_level_per_eV_per_atom": 0.45, "unenhanced_sommerfeld_coefficient_mJ_per_K2_per_mol_of_atoms": 1.06, "density_g_per_cm3": 7.72, "volume_Å3_per_atom": 20.26, "magnetic_order": "none", "dimensions_of_bonding": 3, "is_polar": false, "nearest_neighbours_Å": {"Ag–Zn": 2.62, "Zn–Zn": 2.74, "La–Ag": 3.16}, "neighbours": {"La": "6 Ag (4 at 3.16 and 2 at 3.23 Å) and 10 Zn (4 at 3.41, 4 at 3.52 and 2 at 3.56 Å)", "Ag": "5 Zn (2 at 2.62, 1 at 2.66 and 2 at 2.75 Å), 1 Ag at 2.98 Å and 3 La (2 at 3.16 and 1 at 3.23 Å)", "Zn1": "4 Ag at 2.66 Å, 4 Zn at 2.74 Å and 4 La at 3.56 Å [icosahedron]", "Zn2": "4 Zn (2 at 2.74 and 2 at 2.78 Å), 4 Ag at 2.75 Å and 4 La at 3.52 Å [icosahedron]", "Zn3": "4 Ag at 2.62 Å, 2 Zn at 2.78 Å and 4 La at 3.41 Å"}, "lowest_mixture_of_other_formulas": [{"formula": "LaAg2Zn3", "space_group": "P6/mmm", "share_of_atoms": 0.635, "formation_energy_eV_per_atom": -0.294, "structure_is_from": "OQMD"}, {"formula": "La14Ag51", "space_group": "P-6", "share_of_atoms": 0.194, "formation_energy_eV_per_atom": -0.253, "structure_is_from": "the Materials Project"}, {"formula": "LaZn4", "space_group": "Cmcm", "share_of_atoms": 0.171, "formation_energy_eV_per_atom": -0.372, "structure_is_from": "the Materials Project"}], "energy_above_that_mixture_meV_per_atom": 37}, "structure": {"cell": {"a": 5.566, "b": 9.438, "c": 16.974}, "sites": [["La", "8i", 0, 0, 0.3693], ["Ag", "16m", 0, 0.1578, 0.13], ["Zn", "4a", 0, 0, 0], ["Zn", "8e", 0.25, 0.25, 0], ["Zn", "8f", 0.25, 0.25, 0.25]], "relaxed_in": "r²SCAN", "before_relaxation": {"source": "a guess, made by putting other elements into a known structure and scaling its cell", "space_group": "Fmmm", "cell": {"a": 5.613, "b": 9.548, "c": 17.119}, "sites": [["La", "8i", 0, 0, 0.3654], ["Ag", "16m", 0, 0.1577, 0.1302], ["Zn", "4a", 0, 0, 0], ["Zn", "8e", 0.25, 0.25, 0], ["Zn", "8f", 0.25, 0.25, 0.25]]}}, "notes_on_the_results": {"notes": ["No lower state came from starting with parallel or opposed spins."]}, "run_times": {"relaxation_and_ground_state": ["The learned potential PET-MAD, first guess at the structure, which DFT may not use (11 atoms): 12 s on 4 vCPUs (AMD EPYC).", "r²SCAN single point, 9 runs (11 atoms): from 10 s (135 k-points, light settings) to 27 s (135 k-points, spin-polarised, light settings) on 4 vCPUs, summing to 2.9 min.", "r²SCAN single point, 4 runs (22 atoms, 96 k-points, spin-polarised, light settings): 18 to 20 s each on 16 vCPUs (AMD EPYC), summing to 76 s.", "r²SCAN relaxation (11 atoms, 192 k-points, 5 steps): 12 s on 16 vCPUs (AMD EPYC).", "r²SCAN single point with band energies (11 atoms, 245 k-points, bands at 200 k-points): 15 s on 16 vCPUs (AMD EPYC).", "Together these used 40 vCPU-minutes."]}}